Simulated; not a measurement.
{"formula": "Y4ScIn2", "space_group": "R-3m", "property": "a calculation that gave no result", "of": {"calculation": "magnetocrystalline anisotropy", "settings": {"functional": "r2SCAN", "self-consistent": false}}, "method": {"name": "magnetocrystalline anisotropy, for the crystal as relaxed in r²SCAN", "program": "dft"}, "notes": ["The remaining notes are on the crystal's structure and ground state.", "r²SCAN can give a metal moments that are too large, or that the real one lacks, and can choose the wrong order."], "structure": {"cell": {"a": 5.314, "c": 24.581}, "sites": [["Y", "6c", 0, 0, 0.1336], ["Y", "6c", 0, 0, 0.3968], ["Sc", "3a", 0, 0, 0], ["In", "6c", 0, 0, 0.2648]], "relaxed_in": "r²SCAN", "starting_structure": "a calculated one from the Alexandria database"}, "ground_state": {"method": "r²SCAN", "program": "dft", "energy_above_hull_meV_per_atom": 94, "magnetic_order": "ferromagnetic"}, "notes_on_the_results": {"notes": ["The anisotropy is not settled, since the spins' response to spin–orbit coupling could not be solved."]}, "run_times": {"this_calculation": ["r²SCAN single point with force-theorem magnetic anisotropy, stopped by an error (7 atoms, 196 k-points, spin-polarised): 16 s on 16 vCPUs (AMD EPYC)."]}}